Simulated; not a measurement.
{"case": "F as an interstitial at the interface of GeO₂ on Ge(111)", "method": "The results below are calculated by density functional theory, and not measured. Each follows the name of its functional. The learned potential PET-MAD relaxed 334 starting structures. From its lowest, the roomiest holes and displacements of the best, r²SCAN in our DFT code (PAW, 500 eV, Gaussian smearing of 0.1 eV) relaxed 42 to 0.02 eV/Å on a shifted 3×3 k-mesh, and gave the listed sites' values on 6×6. The slab has a dipole correction. Its two ends are held, at the distance that PET-MAD's relaxation or else the clean cell gave, unless r²SCAN's stress across it was over 0.3 GPa and so reset that. HSE06, also in our DFT code, ran on the whole cell at r²SCAN's structures. Its value is its difference from r²SCAN on 2×2, added to r²SCAN's. Taking that on 2×2 with another shift instead moves the energies and shifts that are given by up to 0.10 eV. But in this hexagonal cell that mesh is only the first one turned by 60°, so it's a weak check. A site has spin only where a moment is given. Nothing has spin–orbit coupling.", "check_against_measurements": "This method failed its check against measurements: at Si/SiO₂, r²SCAN missed six segregation energies from silicon's interior by 0.46 eV (root mean square), binding all five donors and acceptors 0.4 to 0.5 eV too weakly, and HSE06 did no better. Four energies that involve the oxide's interior put the dopant 2.5 to 4.6 eV too high there, and five potential steps missed measured changes in the band offset, mostly at unknown densities of dopant, by 1.06 eV, against 0.64 eV for guessing no change. No measurement tested the offsets themselves, which site is lowest, or any interface but SiO₂ on Si and on SiC.", "numerical_checks": "In 13 cases at insulators, r²SCAN single points in VASP came within 0.06 eV of our DFT code's for one segregation energy each and any shift, and a finer k-mesh moved those by up to 0.03 eV. A longer search found one lower site for that energy, of N by 0.18 eV, and a form of Se in Si that only a dense sheet can take.", "limits": "This is one ordered interface at 0 K, with one dopant atom in each cell. It has no steps, dislocations, vacancies, clusters or second phases, which can dominate a real sample, and nothing tests whether so much of the dopant would dissolve.", "interface": "Calculated figures here are r²SCAN's, unless another method is named. The slab has 31 Å of Ge(111), at r²SCAN's lattice constant (a = 5.676 Å), under 16 Å of GeO₂. The oxide is one small network of GeO₄ tetrahedra, of about 3.8 g/cm³ on average, which stands in for the glass but repeats with the cell. The middle of its widest cage is about 2.7 Å from the nearest atom. No bond dangles, and hydrogen closes both outer faces. The cell has four Ge atoms that bond both to O and to the semiconductor, with which they are counted. They lie in one plane, and each has one O neighbour. It is from 96 networks that were annealed by switching bonds under a model of springs. Of the denser ones, the learned potential PET-MAD picked and annealed four of low energy, and r²SCAN's energies chose among those. A real interface has many local structures, and this is only one. It was relaxed in r²SCAN with its top free, and its outer atoms at both ends are held from then on. Two dozen coolings of 3 ps with PET-MAD, which began at 700 to 1900 K, all returned to it.", "definitions": "The segregation energy is that of the cell with F on the lowest site found at the interface, less that with it on the lowest found in one side's interior, both as an interstitial. It is negative where the dopant prefers the interface, which reaches from about 2.9 Å under the boundary to 4.0 Å over it. The boundary is the height at which Ge, below, meets GeO₂. The energies in sites count from that lowest site at the interface. Every cell is neutral and has one dopant, so in an interior too the dopants form a sheet. Its carriers can pass to the other side, 1 to 2 nm away, so that reference isn't a bulk crystal's at a set Fermi level. The shift, or potential step, is the rise that the dopant gives to the bands of GeO₂ against those of Ge, from the electrostatic potential at each side's deep atoms. F was also tried in place of Ge or O, with DFT only where the potential put that near the lowest. Sites that replace different atoms are compared at the chemical potentials that the crystals Ge and GeO₂ set, which is the oxygen-poor limit, with silica or germania in the quartz form.", "warnings": ["There is no value at a lower density, so how far the results are from a lone dopant's is untested.", "Some of these results are doubtful; see the notes after them."], "dopant_density_in_1e14_per_cm2": 1.79, "segregation_energy_eV": {"from the interior of Ge": {"r2SCAN": -0.86, "HSE06": -0.8}, "from the interior of GeO₂": {"r2SCAN": null, "HSE06": null}}, "potential_step_eV": {"r2SCAN": 0.45, "HSE06": 0.47}, "lowest_site_at_the_interface": {"relaxed_in": "r2SCAN", "place": "the interface", "sort": "as an interstitial", "height_over_the_boundary_A": 0.6, "neighbours": "1 Ge at 1.80 Å"}, "partition_energy_eV": {"inside GeO₂ less inside Ge": {"r2SCAN": null, "HSE06": null}}, "over_all_sorts_of_site_in_r2SCAN": {"lowest_sort": {"at the interface": "in place of O", "inside Ge": "as an interstitial"}, "segregation_energy_eV": {"from the interior of Ge": -1.08}, "potential_step_eV": -0.33}, "sites": [{"relaxed_in": "r2SCAN", "place": "the interior of Ge", "sort": "as an interstitial", "height_over_the_boundary_A": -13.1, "neighbours": "8 Ge at 2.39 to 2.87 Å", "counts_as_the_interface": false, "energy_eV": {"r2SCAN": 0.86, "HSE06": 0.8}}, {"relaxed_in": "r2SCAN", "place": "the interface", "sort": "as an interstitial", "height_over_the_boundary_A": 0.4, "neighbours": "1 Ge at 1.85 Å", "counts_as_the_interface": true, "energy_eV": {"r2SCAN": 0.14}, "potential_step_eV": {"r2SCAN": 0.74}}, {"relaxed_in": "r2SCAN", "place": "the interface", "sort": "as an interstitial", "height_over_the_boundary_A": 0.6, "neighbours": "1 Ge at 1.80 Å", "counts_as_the_interface": true, "energy_eV": {"r2SCAN": 0.0, "HSE06": 0.0}, "potential_step_eV": {"r2SCAN": 0.45, "HSE06": 0.47}}, {"relaxed_in": "r2SCAN", "place": "the interface", "sort": "as an interstitial", "height_over_the_boundary_A": 0.7, "neighbours": "1 Ge at 1.79 Å", "largest_move_of_another_atom_A": 0.7, "counts_as_the_interface": true, "energy_eV": {"r2SCAN": 0.05, "HSE06": -0.03}, "potential_step_eV": {"r2SCAN": 0.31, "HSE06": 0.31}}, {"relaxed_in": "r2SCAN", "place": "the interface", "sort": "as an interstitial", "height_over_the_boundary_A": 0.7, "neighbours": "1 Ge at 1.79 Å", "largest_move_of_another_atom_A": 0.7, "counts_as_the_interface": true, "energy_eV": {"r2SCAN": 0.12}, "potential_step_eV": {"r2SCAN": 0.36}}, {"relaxed_in": "r2SCAN", "place": "the interface", "sort": "in place of O", "height_over_the_boundary_A": 1.4, "neighbours": "1 Ge at 1.74 Å", "replaces_atom": 138, "moved_off_that_site_A": 0.6, "moment_muB": {"r2SCAN": 1.0}, "counts_as_the_interface": true, "energy_eV": {"r2SCAN": -0.15}, "potential_step_eV": {"r2SCAN": -0.35}}, {"relaxed_in": "r2SCAN", "place": "the interface", "sort": "in place of O", "height_over_the_boundary_A": 1.4, "neighbours": "1 Ge at 1.74 Å", "replaces_atom": 108, "moved_off_that_site_A": 0.6, "moment_muB": {"r2SCAN": 1.0}, "counts_as_the_interface": true, "energy_eV": {"r2SCAN": -0.22, "HSE06": -0.48}, "potential_step_eV": {"r2SCAN": -0.33, "HSE06": -0.37}}, {"relaxed_in": "r2SCAN", "place": "the interior of GeO₂", "sort": "as an interstitial", "height_over_the_boundary_A": 6.2, "neighbours": "2 Ge at 1.98 to 2.26 Å", "largest_move_of_another_atom_A": 0.9, "counts_as_the_interface": false, "energy_eV": {"r2SCAN": 1.44}, "raises_the_upper_ends_levels_against_the_lowers_by_eV": {"r2SCAN": 2.55}}, {"relaxed_in": "r2SCAN", "place": "the interior of GeO₂", "sort": "in place of O", "height_over_the_boundary_A": 8.2, "neighbours": "2 Ge at 1.86 to 1.95 Å", "replaces_atom": 118, "counts_as_the_interface": false, "energy_eV": {"r2SCAN": 1.2}, "raises_the_upper_ends_levels_against_the_lowers_by_eV": {"r2SCAN": -1.11}}, {"relaxed_in": "r2SCAN", "place": "the interior of GeO₂", "sort": "in place of O", "height_over_the_boundary_A": 8.3, "neighbours": "2 Ge at 1.86 to 1.93 Å", "replaces_atom": 145, "counts_as_the_interface": false, "energy_eV": {"r2SCAN": 1.12}, "raises_the_upper_ends_levels_against_the_lowers_by_eV": {"r2SCAN": -1.16}}], "change_in_an_electrons_potential_energy": {"about": "In r²SCAN, with the dopant on that lowest site: the median over the other atoms in slices of 4 Å, against the deep atoms of Ge.", "height_over_the_boundary_A": [-31, -26, -22, -18, -14, -10, -6, -2, 2, 6, 10, 14], "eV": [-0.01, -0.01, 0.0, 0.01, 0.03, 0.06, 0.11, 0.19, 0.39, 0.45, 0.45, 0.45]}, "why_null": ["For r²SCAN's segregation energy from GeO₂, HSE06's segregation energy from GeO₂, r²SCAN's partition energy and HSE06's partition energy: inside GeO₂ the dopant trades charge with Ge, so that its energy there is largely that of charging the slab, and depends on its depth."], "structures": {"about": "Cartesian positions in Å, both relaxed in r²SCAN. The doped one has the lowest site at the interface, and began from PET-MAD's relaxed structure. Atoms count from 1.", "cell": [[8.0271, 0.0, 0.0], [-4.0135, 6.9517, 0.0], [0.0, 0.0, 63.1254]], "boundary_z": 39.14, "held_atoms": [73, 74, 75, 76, 77, 78, 79, 80, 81, 82, 83, 84, 92, 93, 99, 102, 104, 105, 106, 107, 124, 128, 132, 133, 143], "clean": ["Ge 3.989 6.809 38.329", "Ge 2.090 3.578 38.318", "Ge -1.984 3.490 38.192", "Ge 0.018 6.885 38.303", "Ge 0.041 4.616 37.440", "Ge 4.060 4.595 37.314", "Ge 6.041 1.121 37.573", "Ge 1.992 1.168 37.739", "Ge 0.032 4.603 35.006", "Ge 4.028 4.623 34.913", "Ge 6.031 1.146 35.096", "Ge 2.008 1.149 35.202", "Ge 4.006 2.269 34.249", "Ge 2.009 5.803 34.192", "Ge -1.971 5.813 34.237", "Ge 0.023 2.275 34.252", "Ge 4.017 2.280 31.787", "Ge 2.015 5.793 31.746", "Ge -1.982 5.802 31.778", "Ge 0.021 2.286 31.792", "Ge 4.031 6.937 30.941", "Ge 2.018 3.460 30.967", "Ge 6.032 3.462 30.998", "Ge 0.011 6.940 30.919", "Ge 4.028 6.940 28.489", "Ge 2.018 3.461 28.506", "Ge 6.032 3.463 28.527", "Ge 0.010 6.941 28.473", "Ge 0.008 4.617 27.683", "Ge 4.026 4.619 27.686", "Ge 6.033 1.154 27.678", "Ge 2.015 1.152 27.667", "Ge 0.008 4.620 25.224", "Ge 4.025 4.621 25.227", "Ge 6.031 1.153 25.221", "Ge 2.015 1.151 25.213", "Ge 4.022 2.309 24.398", "Ge 2.015 5.784 24.410", "Ge -1.999 5.783 24.403", "Ge 0.007 2.309 24.393", "Ge 4.021 2.310 21.941", "Ge 2.014 5.785 21.949", "Ge -2.000 5.784 21.945", "Ge 0.006 2.310 21.938", "Ge 4.019 6.944 21.124", "Ge 2.013 3.470 21.123", "Ge 6.025 3.470 21.120", "Ge 0.006 6.944 21.125", "Ge 4.018 6.945 18.666", "Ge 2.012 3.471 18.665", "Ge 6.024 3.471 18.663", "Ge 0.005 6.946 18.667", "Ge 0.003 4.630 17.845", "Ge 4.016 4.630 17.844", "Ge 6.023 1.154 17.846", "Ge 2.010 1.154 17.847", "Ge 0.002 4.631 15.387", "Ge 4.016 4.631 15.387", "Ge 6.023 1.155 15.388", "Ge 2.009 1.155 15.389", "Ge 4.014 2.315 14.568", "Ge 2.008 5.791 14.567", "Ge -2.006 5.791 14.568", "Ge 0.001 2.315 14.569", "Ge 4.014 2.316 12.113", "Ge 2.007 5.792 12.112", "Ge -2.006 5.792 12.112", "Ge 0.001 2.316 12.113", "Ge 4.013 6.951 11.293", "Ge 2.006 3.475 11.294", "Ge 6.019 3.475 11.294", "Ge -0.001 6.951 11.293", "Ge 0.000 0.000 8.849", "Ge 2.007 3.476 8.849", "Ge -2.007 3.476 8.849", "Ge 4.014 0.000 8.849", "Ge 0.000 4.634 8.030", "Ge 4.014 4.634 8.030", "Ge 6.020 1.159 8.030", "Ge 2.007 1.159 8.030", "H 0.000 4.634 6.500", "H 4.014 4.634 6.500", "H 6.020 1.159 6.500", "H 2.007 1.159 6.500", "Ge 0.819 3.302 46.468", "Ge -0.225 0.699 51.177", "Ge 3.051 5.190 41.016", "Ge -2.740 5.657 49.113", "Ge 4.597 0.037 41.580", "Ge 4.655 5.844 46.004", "Ge 6.588 1.130 46.035", "Ge 0.219 2.417 53.758", "Ge 4.401 0.467 53.675", "Ge -0.199 2.610 43.571", "Ge 4.804 0.838 50.462", "Ge 5.526 3.372 41.502", "Ge 3.877 2.659 45.828", "Ge 3.012 3.385 50.022", "Ge 3.092 3.035 55.090", "Ge 2.286 0.831 43.646", "Ge 3.731 4.866 52.711", "Ge -1.474 4.986 54.065", "Ge 0.360 4.909 49.068", "H 1.716 6.843 54.083", "H 3.394 3.187 56.564", "H -2.091 4.352 55.297", "H -0.978 1.735 54.388", "O 2.319 3.895 40.071", "O -2.572 5.091 52.698", "O 0.729 1.682 52.252", "O 3.884 4.625 49.150", "O 1.149 6.408 49.457", "O -0.789 6.742 42.628", "O 0.906 0.185 49.966", "O 1.033 1.671 42.746", "O 4.045 0.384 51.962", "O 5.051 1.705 41.415", "O 0.356 4.739 47.329", "O -0.219 1.980 46.969", "O 1.894 5.946 42.100", "O -1.057 3.610 42.450", "O 4.984 1.532 46.607", "O 1.298 3.554 49.700", "O 4.349 2.134 54.256", "O 3.399 2.016 44.284", "O 6.382 1.605 50.666", "O 2.485 2.900 46.859", "O 1.523 2.299 54.918", "O 4.719 4.168 45.519", "O -2.551 6.874 44.873", "O 3.276 3.492 51.751", "O 3.129 4.636 54.335", "O -0.948 6.601 54.472", "O 4.247 4.433 42.058", "O -2.077 3.918 39.911", "O 6.633 1.586 44.342", "O -1.274 4.900 49.711", "O 3.750 6.506 40.081", "O 3.683 1.842 49.569", "O 0.090 6.415 40.017", "O 0.609 3.620 44.761", "O 3.026 6.309 52.032", "O -0.063 4.128 53.464", "O 2.983 6.380 46.181", "O -2.445 6.084 47.457"], "doped": ["Ge 4.058 6.670 38.377", "Ge 2.272 3.558 38.361", "Ge -1.443 3.201 38.631", "Ge 0.067 6.870 38.340", "Ge 0.194 4.603 37.478", "Ge 4.374 4.424 37.429", "Ge 6.120 1.028 37.570", "Ge 2.022 1.135 37.772", "Ge 0.043 4.573 35.059", "Ge 4.054 4.596 35.043", "Ge 6.050 1.119 35.121", "Ge 2.048 1.113 35.249", "Ge 4.033 2.259 34.283", "Ge 2.043 5.760 34.247", "Ge -1.959 5.775 34.274", "Ge 0.062 2.237 34.296", "Ge 4.045 2.258 31.829", "Ge 2.047 5.760 31.799", "Ge -1.954 5.772 31.822", "Ge 0.050 2.262 31.838", "Ge 4.061 6.909 30.987", "Ge 2.048 3.432 31.003", "Ge 6.063 3.434 31.034", "Ge 0.045 6.911 30.969", "Ge 4.054 6.916 28.535", "Ge 2.044 3.438 28.546", "Ge 6.059 3.439 28.567", "Ge 0.038 6.917 28.522", "Ge 0.034 4.595 27.725", "Ge 4.053 4.596 27.730", "Ge 6.060 1.129 27.722", "Ge 2.043 1.126 27.714", "Ge 0.030 4.601 25.268", "Ge 4.047 4.602 25.272", "Ge 6.054 1.133 25.265", "Ge 2.038 1.131 25.260", "Ge 4.045 2.289 24.445", "Ge 2.037 5.764 24.455", "Ge -1.977 5.764 24.448", "Ge 0.030 2.289 24.441", "Ge 4.039 2.294 21.989", "Ge 2.032 5.769 21.996", "Ge -1.982 5.769 21.991", "Ge 0.025 2.294 21.986", "Ge 4.036 6.928 21.172", "Ge 2.031 3.455 21.171", "Ge 6.044 3.454 21.169", "Ge 0.024 6.929 21.174", "Ge 4.032 6.934 18.716", "Ge 2.026 3.459 18.715", "Ge 6.039 3.459 18.714", "Ge 0.019 6.934 18.717", "Ge 0.017 4.619 17.896", "Ge 4.030 4.619 17.895", "Ge 6.037 1.142 17.897", "Ge 2.024 1.143 17.898", "Ge 0.013 4.623 15.440", "Ge 4.026 4.623 15.440", "Ge 6.033 1.147 15.441", "Ge 2.019 1.147 15.442", "Ge 4.024 2.307 14.622", "Ge 2.017 5.783 14.622", "Ge -1.996 5.783 14.622", "Ge 0.011 2.307 14.623", "Ge 4.020 2.311 12.168", "Ge 2.013 5.787 12.168", "Ge -2.000 5.787 12.168", "Ge 0.006 2.311 12.168", "Ge 4.018 6.947 11.351", "Ge 2.011 3.471 11.351", "Ge 6.025 3.471 11.351", "Ge 0.005 6.947 11.351", "Ge 0.000 0.000 8.908", "Ge 2.007 3.476 8.908", "Ge -2.007 3.476 8.908", "Ge 4.014 0.000 8.908", "Ge 0.000 4.634 8.089", "Ge 4.014 4.634 8.089", "Ge 6.020 1.159 8.089", "Ge 2.007 1.159 8.089", "H 0.000 4.634 6.559", "H 4.014 4.634 6.559", "H 6.020 1.159 6.559", "H 2.007 1.159 6.559", "Ge 0.831 3.313 46.469", "Ge -0.224 0.700 51.179", "Ge 3.063 5.158 41.082", "Ge -2.735 5.659 49.117", "Ge 4.604 0.029 41.630", "Ge 4.656 5.853 46.011", "Ge 6.601 1.144 46.035", "Ge 0.219 2.417 53.758", "Ge 4.401 0.467 53.675", "Ge -0.184 2.629 43.568", "Ge 4.806 0.840 50.464", "Ge 5.491 3.375 41.594", "Ge 3.888 2.669 45.834", "Ge 3.015 3.386 50.022", "Ge 3.092 3.035 55.090", "Ge 2.288 0.841 43.660", "Ge 3.731 4.866 52.711", "Ge -1.474 4.986 54.065", "Ge 0.364 4.912 49.070", "H 1.716 6.843 54.083", "H 3.394 3.187 56.564", "H -2.091 4.352 55.297", "H -0.978 1.735 54.388", "O 2.349 3.871 40.114", "O -2.571 5.091 52.698", "O 0.732 1.682 52.254", "O 3.889 4.625 49.152", "O 1.155 6.411 49.460", "O -0.800 6.731 42.650", "O 0.907 0.187 49.968", "O 1.048 1.688 42.750", "O 4.045 0.385 51.962", "O 5.077 1.691 41.512", "O 0.363 4.748 47.330", "O -0.204 1.990 46.969", "O 1.882 5.917 42.137", "O -1.057 3.649 42.469", "O 5.000 1.547 46.613", "O 1.302 3.556 49.699", "O 4.349 2.134 54.256", "O 3.417 2.012 44.293", "O 6.384 1.608 50.669", "O 2.496 2.912 46.864", "O 1.523 2.299 54.918", "O 4.725 4.179 45.519", "O -2.559 6.896 44.886", "O 3.277 3.492 51.751", "O 3.129 4.636 54.335", "O -0.948 6.601 54.472", "O 4.209 4.417 42.187", "O -2.409 3.938 39.935", "O 6.647 1.606 44.343", "O -1.269 4.903 49.715", "O 3.754 6.459 40.120", "O 3.685 1.842 49.569", "O 0.091 6.429 40.054", "O 0.628 3.633 44.762", "O 3.026 6.309 52.033", "O -0.063 4.128 53.464", "O 2.985 6.392 46.184", "O -2.441 6.087 47.463", "F -0.259 2.441 39.759"]}, "notes_on_the_results": {"warnings": ["At the interface r²SCAN puts F 0.22 eV lower in place of O, so the main values aren't those of its lowest site.", "In r²SCAN a site at the interface is only 0.05 eV over the interface's lowest and gives a shift of +0.31 eV, so the shift hangs on which is taken.", "The doped cell has a partly filled band. So its step includes the band bending in Ge by any carriers that balance the dopant's charge, and isn't a change in the band offset."]}, "run_times": ["r²SCAN relaxation in our DFT code, 15 runs (145 to 146 atoms): 286 to 736 s each on 16 vCPUs (AMD EPYC).", "search of the dopant's sites with the learned potential PET-MAD (145 atoms): 962 s on 16 vCPUs (AMD EPYC).", "r²SCAN relaxation in our DFT code, 38 runs (145 to 146 atoms): 387 to 2,077 s each on 32 vCPUs (AMD EPYC).", "r²SCAN single point in our DFT code, 14 runs (2 to 146 atoms): 6 to 356 s each on 16 vCPUs (AMD EPYC, Intel Xeon).", "r²SCAN single point in our DFT code, 4 runs (145 to 146 atoms): 471 to 2,295 s each on 60 vCPUs (AMD EPYC, Intel Xeon).", "r²SCAN single point in our DFT code, 9 runs (145 to 146 atoms): 308 to 465 s each on 32 vCPUs (AMD EPYC).", "run in our DFT code that needed a larger machine, 2 runs (146 atoms): 546 to 1,620 s each on 60 vCPUs (Intel Xeon).", "HSE06 single point in our DFT code, 10 runs (145 to 146 atoms): 138 to 582 s each on 32 vCPUs (AMD EPYC, Intel Xeon).", "HSE06 single point in our DFT code, 2 runs (2 to 9 atoms): 15 to 19 s each on 16 vCPUs (AMD EPYC).", "r²SCAN band edges of a bulk crystal in our DFT code, 2 runs (2 atoms): 4 to 6 s each on 16 vCPUs (AMD EPYC).", "HSE06 single point in our DFT code (145 atoms): 194 s on 60 vCPUs (AMD EPYC).", "HSE06 band edges of a bulk crystal in our DFT code (2 atoms): 6 s on 16 vCPUs (AMD EPYC)."]}